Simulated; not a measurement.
{"formula": "Ca2Ru5B4", "space_group": "Fmmm", "property": "magnetic moments under pressure", "method": {"name": "r²SCAN, from cells of slightly less and more volume with the shape and atoms relaxed, at 0 K", "program": "dft", "known_error": "In our tests of r²SCAN on three strongly magnetic metals, the net moment's fall with pressure was within 12% of the measured one in two of them, but three times too small in YFe₂, and in 29 crystals whose d ln m/d ln V was 1 or more, another meta-GGA found no magnetic order in half, and typically differed by a factor of two in the rest."}, "notes": ["The remaining notes are on the crystal's structure and ground state.", "r²SCAN can give a metal moments that are too large, or that the real one lacks, and can choose the wrong order."], "caution": "The crystal's structure or ground state is in some doubt; see the notes after the results.", "structure": {"cell": {"a": 5.452, "b": 9.917, "c": 11.237}, "sites": [["Ca", "8i", 0, 0, 0.3547], ["Ru", "4a", 0, 0, 0], ["Ru", "8e", 0.25, 0.25, 0], ["Ru", "8f", 0.25, 0.25, 0.25], ["B", "16m", 0, 0.1607, 0.1331]], "relaxed_in": "r²SCAN", "starting_structure": "a calculated one, made by putting other elements into a structure from the Materials Project or the Crystallography Open Database and relaxing it with the learned potential PET-OMat"}, "values": {"log_moment_slope_with_log_volume": 1.44, "hydrostatic_bulk_modulus_GPa": 168}, "ground_state": {"method": "r²SCAN", "program": "dft", "energy_above_hull_meV_per_atom": 34, "magnetic_order": "antiferromagnetic"}, "notes_on_the_results": {"notes": ["With 2% less and more volume (steps of 0.02 in ln V), and the shape and atoms relaxed, in the same magnetic order, the pressure changes by +3.50 and −3.22 GPa, which is a bulk modulus of 168 GPa. Each 1% of volume changes a by 0.35%, b by 0.38% and c by 0.27%.", "The integral of the spin density's size, which is 0.19 μB per atom, changes by −3.03% when squeezed and by +2.73% when stretched, so d ln m/d ln V is 1.44.", "The remaining notes are on the crystal's structure and ground state.", "The ground state leaves out spin–orbit coupling, which is strong on Ru, and can change or remove the moments, and with them the order and any gap."]}, "run_times": {"this_property": ["r²SCAN relaxation in a fixed cell, 6 runs (22 atoms, 300 k-points, spin-polarised): from 56 s (1 step) to 3.0 min (5 steps) on 16 vCPUs (AMD EPYC), summing to 11 min."]}}